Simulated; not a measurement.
{"material": "amorphous Ge₃₉Ga₂₁Se₄₀", "family": "selector and phase-change alloys", "design": {"base": "Se", "second": "Ge", "second_percent": 39, "third": "Ga", "third_percent": 21, "fourth": null, "fourth_percent": 0}, "nominal_atomic_percent": {"Ga": 21.0, "Ge": 39.0, "Se": 40.0}, "method": "One cell of this glass, which learned potentials quenched from the melt and DFT then relaxed. One cell's values scatter about the glass's. The melts were cooled under a load, which was chosen to bring six trial glasses near their measured densities. So fast a quench leaves more disorder than a real glass has, and the composition may really crystallise or unmix. VASP then calculated the cells in r²SCAN+rVV10 at one k-point, without spin. A cell counts as relaxed if no force is over 0.15 eV/Å. A learned potential proposes how the ions follow a strain or a field, and directions in which it slides are pinned. That can leave one cell's modulus a fifth too high. The moduli are Voigt's averages, an upper bound. Neighbours are counted within 0.4 Å of the sum of their covalent radii but not across four-membered rings, and their means are over the atoms. The mean bond length averages each kind of bond's median. The formation energy is from the elements' crystals and molecules, whose runs had their own cutoff and k-meshes, with no correction. The electrons' responses are plain r²SCAN's. The spectrum is of independent electrons on a finer mesh, with the empty bands raised by HSE06's shift. Tauc's line is fitted where α is 100,000 to 400,000 per cm. The index is at 1550 nm, from that spectrum alone. The index leaves out the defects' absorption, below the Tauc gap or under 0.25 eV in r²SCAN. A nearly gapless cell's index can be a fifth from the others'.", "check_against_measurements": {"summary": "Against measurements on chalcogenide films and glasses, this method's mean error, and its root-mean-square error in a change, were: density 3% low and 4% (32 cases, and 1 with no value); Young's modulus 14% low and 20% (32 cases); index 7% high and 11% (18 cases); dielectric constant κ 4% high and 24% (8 cases, and 2 with no value); Tauc gap 22% low and 29% (27 cases). Over amorphous materials of all sorts, they were 1% high and 2% for 50 bond lengths, and 1% high and 13% for 53 coordination numbers. Between like materials the Tauc gap did no better than predicting no change. There were too few cases to judge dielectric constant κ. No formation energy or thermal conductivity was compared.", "properties": {"density": {"bar": "met", "least_change_taken_as_resolved": "10%"}, "Young's modulus": {"bar": "missed, with an error in a change of 20%, against a bar of 13% and 44% for predicting no change", "least_change_taken_as_resolved": "22%"}, "refractive index": {"bar": "missed, with an error in a change of 11%, against a bar of 3.5% and 22% for predicting no change", "least_change_taken_as_resolved": "13%"}, "mean bond length": {"bar": "missed, with an error in a change of 2.7% among films, against a bar of 2% and 22% for predicting no change", "least_change_taken_as_resolved": "4%"}, "mean coordination number": {"bar": "missed, with an error in a change of 13% (15% among films), against a bar of 10% and 69% for predicting no change", "least_change_taken_as_resolved": "17%"}}, "failed": {"Tauc gap, between like materials": "an error in a change of 29%, against a bar of 9% and 24% for predicting no change"}}, "atoms_in_the_cell": {"Ga": 20, "Ge": 38, "Se": 39}, "density_g_per_cm3": 4.964, "youngs_modulus_gpa": 51.119, "mean_coordination": 3.423, "mean_bond_length_angstrom": 2.473, "formation_energy_ev_per_atom": -0.236, "bulk_modulus_gpa": 36.394, "shear_modulus_gpa": 20.191, "failures": [], "structure_from_the_learned_potential": {"cubic_cell_side_angstrom": 13.474, "positions_angstrom": {"Ga": [[0.908, 6.602, 5.963], [10.667, 5.715, 0.23], [8.918, 7.492, 3.09], [12.434, 9.619, 6.714], [1.859, 6.647, 0.889], [6.299, 4.702, 4.272], [7.01, 7.257, 8.5], [6.35, 0.464, 4.72], [3.91, 2.625, 3.031], [9.153, 3.407, 11.623], [4.898, 10.128, 6.642], [1.122, 12.898, 9.982], [8.845, 8.268, 11.63], [4.038, 6.274, 7.315], [2.915, 8.003, 10.718], [11.062, 12.966, 13.334], [9.771, 11.299, 4.207], [7.199, 11.204, 9.618], [7.21, 10.495, 1.265], [11.146, 1.674, 1.228]], "Ge": [[3.824, 0.698, 8.484], [5.134, 11.375, 10.913], [4.707, 4.839, 12.892], [1.183, 3.016, 0.732], [6.873, 8.743, 13.01], [3.666, 1.216, 12.36], [3.312, 11.995, 9.49], [9.72, 0.949, 6.551], [10.857, 13.351, 10.946], [11.554, 5.527, 9.815], [12.193, 9.952, 10.263], [0.712, 0.856, 2.077], [3.932, 4.488, 4.676], [13.119, 12.162, 1.052], [0.368, 5.02, 8.804], [5.654, 4.146, 10.637], [12.332, 12.262, 9.389], [1.143, 10.192, 0.225], [3.61, 2.925, 0.622], [5.264, 12.928, 12.754], [5.07, 11.689, 1.357], [0.006, 3.023, 12.012], [4.625, 12.523, 3.59], [8.374, 4.903, 5.682], [0.661, 10.274, 4.002], [3.613, 9.908, 0.517], [4.707, 9.258, 11.903], [1.552, 3.175, 9.935], [3.902, 2.455, 10.243], [7.839, 3.469, 9.563], [7.907, 1.315, 8.377], [5.93, 0.544, 7.128], [11.264, 2.253, 11.203], [5.826, 6.789, 0.61], [8.517, 13.2, 10.243], [7.523, 0.28, 12.475], [11.912, 12.782, 6.915], [11.828, 4.05, 3.765]], "Se": [[9.806, 6.71, 5.164], [3.907, 7.793, 1.814], [4.266, 3.914, 6.993], [1.395, 1.332, 8.259], [3.007, 6.73, 4.864], [0.216, 8.299, 1.257], [5.879, 7.798, 6.453], [3.145, 10.002, 8.215], [7.969, 9.759, 3.508], [11.559, 3.079, 9.004], [1.395, 0.279, 12.279], [12.901, 8.156, 4.848], [0.582, 11.351, 6.303], [11.918, 11.031, 2.962], [1.938, 7.024, 8.386], [7.283, 5.838, 2.298], [0.828, 4.864, 2.201], [8.746, 5.782, 12.207], [2.658, 0.62, 3.789], [5.128, 6.364, 9.713], [3.984, 10.41, 4.459], [10.102, 3.224, 5.646], [10.205, 3.856, 1.779], [0.159, 4.459, 6.471], [10.553, 7.758, 1.442], [8.514, 5.365, 8.136], [6.362, 2.372, 3.24], [10.313, 10.836, 6.535], [6.726, 11.625, 7.198], [12.299, 1.457, 3.518], [10.932, 9.342, 12.181], [2.56, 5.884, 12.123], [8.749, 12.454, 0.726], [1.049, 9.745, 11.263], [12.133, 8.273, 8.63], [7.532, 2.536, 13.188], [12.608, 5.448, 12.181], [8.419, 9.017, 9.309], [8.799, 0.074, 4.329]]}}, "structure_relaxed_by_dft": {"cubic_cell_side_angstrom": 13.426, "positions_angstrom": {"Ga": [[0.802, 6.422, 5.785], [10.689, 5.797, 0.132], [8.87, 7.483, 3.103], [12.204, 9.312, 6.714], [1.897, 6.711, 0.961], [6.252, 4.716, 4.22], [6.842, 7.265, 8.451], [6.369, 0.483, 4.708], [3.933, 2.604, 2.951], [9.167, 3.458, 11.505], [4.878, 10.082, 6.627], [1.133, 12.763, 10.009], [8.884, 8.317, 11.553], [3.855, 6.277, 7.127], [3.241, 7.978, 10.735], [11.106, 12.83, 13.404], [9.644, 11.228, 4.41], [7.167, 11.22, 9.544], [7.276, 10.593, 1.328], [11.178, 1.714, 1.192]], "Ge": [[3.848, 0.63, 8.438], [5.163, 11.377, 10.906], [4.707, 4.921, 12.855], [1.154, 3.076, 0.731], [7.021, 8.793, 13.059], [3.652, 1.265, 12.312], [3.318, 11.881, 9.498], [9.816, 1.016, 6.654], [10.856, 13.209, 11.013], [11.502, 5.226, 9.506], [12.238, 9.832, 10.183], [0.716, 0.924, 2.104], [3.868, 4.479, 4.553], [13.119, 12.031, 1.257], [0.377, 4.864, 8.492], [5.58, 4.131, 10.641], [12.313, 12.192, 9.358], [1.199, 10.251, 0.05], [3.593, 3.015, 0.589], [5.244, 12.942, 12.753], [5.069, 11.671, 1.402], [0.013, 3.093, 11.926], [4.598, 12.526, 3.616], [8.239, 4.924, 5.709], [0.557, 10.104, 4.065], [3.632, 9.904, 0.529], [4.866, 9.275, 11.971], [1.523, 3.114, 9.801], [3.882, 2.439, 10.161], [7.746, 3.449, 9.543], [7.903, 1.315, 8.369], [5.926, 0.572, 7.099], [11.254, 2.188, 11.165], [5.896, 6.829, 0.625], [8.526, 13.142, 10.246], [7.507, 0.321, 12.45], [12.095, 12.644, 6.835], [11.75, 4.214, 3.743]], "Se": [[9.529, 6.863, 5.32], [4.011, 7.81, 1.855], [4.196, 3.91, 6.882], [1.416, 1.213, 8.183], [2.904, 6.687, 4.677], [0.3, 8.392, 1.269], [5.786, 7.745, 6.351], [3.3, 9.761, 8.365], [7.878, 9.74, 3.553], [11.595, 2.703, 8.848], [1.388, 0.309, 12.258], [12.662, 7.96, 4.75], [0.601, 10.862, 6.553], [11.82, 11.222, 3.268], [1.664, 6.969, 8.07], [7.329, 5.752, 2.259], [0.816, 4.909, 2.225], [8.725, 5.84, 12.112], [2.662, 0.713, 3.858], [4.915, 6.294, 9.562], [3.839, 10.451, 4.507], [10.035, 3.326, 5.673], [10.234, 3.911, 1.647], [0.256, 4.152, 6.183], [10.53, 7.78, 1.476], [8.369, 5.367, 8.139], [6.371, 2.383, 3.218], [10.234, 10.782, 6.709], [6.717, 11.585, 7.117], [12.271, 1.656, 3.541], [10.931, 9.447, 12.125], [2.557, 5.913, 12.146], [8.74, 12.607, 0.857], [1.16, 9.418, 11.109], [11.79, 8.064, 8.701], [7.459, 2.614, 13.038], [12.58, 5.532, 11.926], [8.291, 8.997, 9.255], [8.795, 0.083, 4.432]]}}, "run_times": ["melt and quench on a learned NEP in LAMMPS, and an anneal on PET-MAD-S 1.6, 6 runs (97 to 103 atoms): 944 to 1,735 s each on 4 vCPUs (AMD EPYC).", "r²SCAN+rVV10 relaxation in VASP, 6 runs (97 to 103 atoms): 313 to 1,124 s each on 16 vCPUs (AMD EPYC, Intel Xeon).", "r²SCAN response to a field in VASP, 4 runs (97 to 103 atoms): 1,464 to 2,735 s each on 16 vCPUs (AMD EPYC, Intel Xeon).", "r²SCAN+rVV10 force constants in VASP, 4 runs (97 to 103 atoms): 443 to 737 s each on 16 vCPUs (AMD EPYC).", "r²SCAN+rVV10 elastic constants in VASP, 6 runs (97 to 103 atoms): 558 to 1,604 s each on 16 vCPUs (AMD EPYC, Intel Xeon).", "HSE06 levels in VASP, 4 runs (97 to 103 atoms): 176 to 242 s each on 16 vCPUs (AMD EPYC).", "r²SCAN optical spectrum in VASP, 4 runs (97 to 103 atoms): 424 to 685 s each on 16 vCPUs (AMD EPYC)."]}